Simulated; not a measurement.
{"formula": "Tl2NpI2Br4", "space_group": "C2/m", "property": "magnetic ground state among collinear orders", "method": {"name": "r²SCAN+U (U = 1 eV on Np)", "program": "dft", "known_error": "Our tests don't give its error for the magnetic order of a compound of Np or Pu, and it can choose the wrong order, or give one to a crystal that really has none."}, "notes": ["The moments are spins alone, and a site's is that within a sphere whose radius is about 0.4 of its atom's shortest bond.", "The values with spin–orbit coupling rest on a further run, with no atom moved and the spins started along c. All the others leave it out. A small change in an actinide's spin doesn't show that the coupling matters little.", "The moments on neptunium are the spins alone, without the orbital moment, which opposes the spin and is usually as large or larger. The real moments on neptunium, and their order, may be quite different, or they may vanish."], "caution": "Some of these results are doubtful; see the notes after them.", "structure": {"cell": {"a": 13.924, "b": 7.678, "c": 7.963, "beta": 124.44}, "sites": [["Tl", "4i", 0.2445, 0, 0.7884], ["Np", "2a", 0, 0, 0], ["I", "4i", 0.2525, 0, 0.3492], ["Br", "8j", 0.0504, 0.2508, 0.8108]], "relaxed_in": "r²SCAN+U (U = 1 eV on Np)", "starting_structure": "a calculated one from the Alexandria database"}, "values": {"magnetic_order": "ferromagnetic", "kind_of_order_is_decided_in_this_method": false, "net_moment_μB_per_formula_unit": 3.0, "magnetisation_T": 0.1, "site_moments_μB": {"Np": 3.02, "I": -0.04, "Br": -0.03}, "with_spin_orbit": {"sizes_of_spin_moments_μB": {"Np": 2.87}, "net_spin_moment_μB_per_formula_unit": 2.89}, "without_it_on_the_same_k_points": {"sizes_of_spin_moments_μB": {"Np": 3.02}, "net_spin_moment_μB_per_formula_unit": 3.0}, "list_of_orders": [{"order": "spins opposed in all of the Np–Np pairs at 7.68 Å and 1/3 at 7.95 Å", "energy_meV_per_magnetic_atom": -0.2}, {"order": "parallel spins", "energy_meV_per_magnetic_atom": 0}, {"order": "spins opposed in all of the Np–Np pairs at 7.68 Å and 2/3 at 7.95 Å", "energy_meV_per_magnetic_atom": 0.1}, {"order": "spins opposed in none of the Np–Np pairs at 7.68 Å and all at 7.95 Å", "energy_meV_per_magnetic_atom": 0.1}]}, "ground_state": {"method": "r²SCAN+U", "program": "dft", "energy_above_hull_meV_per_atom": 40}, "notes_on_the_results": {"notes": ["By their coarse meshes of k-points, the list's energies can be several meV off.", "The magnetic order is undecided, since the lowest states are too close to rank with confidence. One of them has opposed spins and no net moment, and the values are for another. The spins lie 7.7 Å or more apart and hardly couple, so they would be paramagnetic at all but the lowest temperatures.", "This is the lowest state found from six collinear starts. The list's distances and energies, per Np, are from rougher runs with fewer k-points, on the structure relaxed from parallel spins. With the full k-points, and relaxed only where that promised a gain, the best other state lies within 0.1 meV per Np of it. The gap depends on the order: in r²SCAN+U and on the same k-points, another state, with opposed spins and no net moment, has a gap that is 0.07 eV wider. The list leaves out further states, from +0.2 up.", "The electrons with a U may settle in several states, and this is the lowest that a search found in this cell."]}}